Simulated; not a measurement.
{"material": "amorphous Sb₂₀Ge₁₄Se₅₀Te₁₆", "nominal_atomic_percent": {"Ge": 14.0, "Sb": 20.0, "Se": 50.0, "Te": 16.0}, "how_its_cells_were_made": "A learned potential (a NEP) cooled 6 melts of about 100 atoms (starting temperature 1200 K) at 0.7 K/ps, under 0.3 GPa, and another, PET-MAD, annealed them. VASP, in r²SCAN+rVV10 without spin, then relaxed each glass's atoms and volume at 0 K. The melts were cooled under a load, which was chosen to bring six trial glasses near their measured densities. So fast a quench leaves more disorder than a real glass has, and the composition may really crystallise or unmix.", "cells": 6, "density": {"method": "The volume that VASP's r²SCAN+rVV10 gave after the learned potential's quench.", "known_error": "It was about 4% under the measured density in 32 chalcogenide glasses and films.", "g_per_cm3": 4.9}, "thermal_conductivity": {"method": "Calculated by the harmonic theory of Allen and Feldman, in r²SCAN+rVV10 without spin, by our plane-wave PAW DFT code. That relaxed each cell's atoms again at its volume, to 0.003 eV/Å, and found its force constants by perturbation theory, at 300 eV and Γ. They were interpolated to 4×4×4 wavevectors, with the long-ranged forces of the Born charges. A mode's diffusivity sums its couplings to the others by the heat flux, and we gave that sum's delta function a Gaussian's standard deviation of 0.33 to 0.34 meV, which is four spacings of the lower half of the modes. The modes have Bose–Einstein statistics, and the structure is frozen at every temperature. Anharmonicity, the long free paths of sound waves, any electrons' heat and a film's interfaces are left out.", "known_error": "It usually reads low, and it failed its check on changes. For about 35 chalcogenide glasses and films at room temperature, it gave a median of about 0.75 of the measured value, and 0.6 to 1.15 for eight in ten. Most bulk selenides read about 0.7, as did Ge₂Sb₂Te₅, the best-measured film, while one laboratory's films and two Te-rich glasses mostly read high. It followed the changes among bulk Ge–Ga–Se glasses, but among like tellurides it did worse than assuming none. Other temperatures are unchecked, and many such glasses soften or crystallise below 600 K.", "numerical_tests": "In tests on about ten chalcogenide cells, another k-point moved the value at 300 K by up to 4%, and the recommended 500 eV by about 1% at most. Leaving out the Born charges' forces lowered it by 2 to 6%. VASP's force constants, with our own sum, gave 7% more in one cell. Twice the atoms moved GeSe₂'s by −1 ± 3%.", "cautions": ["Some of these results are doubtful; see the notes after them."], "at_300_k_w_per_m_k": 0.138, "its_standard_error_over_the_cells": 0.003, "by_cell_at_300_k_w_per_m_k": {"1": 0.131, "2": 0.127, "3": 0.145, "4": 0.145, "5": 0.14, "6": 0.14}, "thermal_diffusivity_at_300_k_mm2_per_s": 0.111, "by_temperature_w_per_m_k": {"100 K": 0.127, "150 K": 0.134, "200 K": 0.136, "250 K": 0.137, "300 K": 0.138, "400 K": 0.139, "500 K": 0.139, "600 K": 0.139}, "notes_on_the_results": {"cautions": ["In cells 3 and 6, some interpolated modes away from Γ are imaginary, and are left out.", "In cell 6, halving or doubling the Gaussian changes the value at 100 K by 11%."]}}, "minimum_thermal_conductivity": {"method": "Cahill and Pohl's formula, for comparison, with the speeds of sound from Voigt's averages of VASP's r²SCAN+rVV10 elastic constants. For those a learned potential proposed how the ions follow a strain.", "known_error": "It reads high. For about 35 chalcogenides, the value at 300 K was a median 1.3 times the measured one, and 1.1 to 2.1 for eight in ten. Such cells' Young's moduli average about 14% under the measured ones, so the speeds are probably a little low.", "longitudinal_and_transverse_speeds_km_per_s": [2.1, 1.12], "at_300_k_w_per_m_k": 0.24, "at_high_temperature_w_per_m_k": 0.24}, "thermodynamics": {"method": "Our harmonic sums over the same r²SCAN+rVV10 modes of our DFT code, at constant volume.", "known_error": "They weren't checked against measurements. They leave out anharmonicity, expansion, the glass transition and the configurational entropy.", "heat_capacity_j_per_g_k": {"100 K": 0.196, "150 K": 0.227, "200 K": 0.241, "250 K": 0.249, "300 K": 0.253, "400 K": 0.258, "500 K": 0.26, "600 K": 0.261}, "vibrational_entropy_at_300_k_j_per_k_and_mole_of_atoms": 44.2, "zero_point_energy_mev_per_atom": 23.6}, "vibrations": {"method": "Our sums over the same harmonic r²SCAN+rVV10 modes and Allen–Feldman diffusivities of our DFT code, with the cells pooled. A participation ratio is 1 where all atoms share a mode's energy equally.", "known_error": "They weren't checked against measurements. In four cells of various glasses, VASP's wavenumbers agreed within about 5 cm⁻¹ (root mean square). So small a cell describes the lowest band poorly, and overstates a localised mode's participation ratio.", "columns": ["per cent of the modes", "their mean diffusivity in mm²/s", "per cent of the conductivity at 300 K", "their mean participation ratio at Γ", "per cent of the infrared intensity at Γ, by the Born charges of every cell"], "by_wavenumber_per_cm": {"0 to 20": [3.3, 0.471, 14.7, 0.41, 0.4], "20 to 40": [10.1, 0.26, 24.4, 0.45, 1.8], "40 to 60": [12.2, 0.191, 21.7, 0.47, 3.5], "60 to 80": [12.8, 0.137, 16.3, 0.44, 5.0], "80 to 100": [10.4, 0.093, 9.0, 0.38, 5.6], "100 to 120": [7.3, 0.059, 4.0, 0.28, 5.5], "120 to 140": [4.2, 0.039, 1.5, 0.16, 6.2], "140 to 160": [3.8, 0.027, 0.9, 0.1, 6.5], "160 to 180": [5.5, 0.032, 1.5, 0.13, 12.0], "180 to 200": [7.7, 0.038, 2.5, 0.17, 13.6], "200 to 220": [7.2, 0.028, 1.8, 0.14, 9.6], "220 to 240": [3.7, 0.013, 0.4, 0.07, 5.5], "240 to 260": [2.7, 0.013, 0.3, 0.06, 7.7], "260 to 280": [4.1, 0.015, 0.5, 0.07, 8.6], "280 to 300": [3.4, 0.011, 0.3, 0.06, 5.7], "300 to 320": [1.4, 0.008, 0.1, 0.05, 2.8]}}, "dielectric_response": {"method": "Perturbation theory in r²SCAN+rVV10 by our DFT code, on one shifted k-point, with the ions' part from the harmonic modes at Γ. One soft mode can dominate that part in a cell, so these are medians over every cell.", "known_error": "These weren't checked against measurements, and defect levels in a quenched cell's gap can inflate them. In 99 chalcogenide cells the electronic constant was a median 6% above that of a method in VASP, and the static one 9%. In cells 2, 4, 5 and 6, the program warned that the k-points may be too few for this response.", "electronic_dielectric_constant": 9.54, "static_dielectric_constant": 18.6, "mean_born_charges_e": {"Ge": 2.49, "Sb": 2.87, "Se": -1.67, "Te": -0.54}}, "run_times": ["r²SCAN+rVV10 relaxation, perturbation theory with a field and Allen–Feldman sums in our DFT code, 6 runs (100 atoms): 1,046 to 3,320 s each on 16 vCPUs (AMD EPYC)."]}